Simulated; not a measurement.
{"formula": "CsRb5Br6", "space_group": "C2/m", "property": "band gap under pressure", "method": {"name": "r²SCAN+rVV10, from cells of slightly less and more volume with the shape and atoms relaxed, at 0 K", "program": "dft", "known_error": "In our tests of r²SCAN on nine mostly stiff crystals without moments, the gap's dE/d ln V was on average 1.0 eV from the measured one and its dE/dP 7 meV per GPa, though a soft crystal's error per GPa can be many times that."}, "notes": ["The remaining notes are on the crystal's structure and ground state.", "The gap of a halide in r²SCAN+rVV10 is typically 25 to 35% too narrow, by our tests."], "structure": {"cell": {"a": 8.469, "b": 14.663, "c": 8.463, "beta": 109.5}, "sites": [["Cs", "2a", 0, 0, 0], ["Rb", "2d", 0, 0.5, 0.5], ["Rb", "4g", 0, 0.3327, 0], ["Rb", "4h", 0, 0.1642, 0.5], ["Br", "4i", 0.2582, 0, 0.7458], ["Br", "8j", 0.2432, 0.3286, 0.7443]], "relaxed_in": "r²SCAN+rVV10", "starting_structure": "a calculated one from the Alexandria database"}, "values": {"gap_slope_with_pressure_meV_per_GPa": 169, "gap_slope_with_log_volume_eV": -2.59, "least_direct_gap_slope_with_log_volume_eV": -2.59, "hydrostatic_bulk_modulus_GPa": 15.3}, "ground_state": {"method": "r²SCAN+rVV10", "program": "dft", "energy_above_hull_meV_per_atom": 13, "band_gap_eV": 4.84, "magnetic_order": "none"}, "notes_on_the_results": {"notes": ["With 2% less and more volume (steps of 0.02 in ln V), and the shape and atoms relaxed, the pressure changes by +0.32 and −0.29 GPa, which is a bulk modulus of 15.3 GPa. Each 1% of volume changes a by 0.33%, b by 0.34% and c by 0.33%, and the angles too.", "The r²SCAN+rVV10 gap changes by +52 meV when squeezed and by −51 meV when stretched, so dE/d ln V is −2.59 eV and dE/dP is 169.1 meV per GPa.", "The gap stays direct, so the least direct gap has nearly the same slope."]}, "run_times": {"this_property": ["r²SCAN+rVV10 relaxation in a fixed cell, 7 runs (12 atoms, 100 k-points): from 10 s to 17 s (both of those: 2 steps) on 16 vCPUs (Intel Xeon), summing to 93 s.", "r²SCAN+rVV10 single point with band energies, 3 runs (12 atoms, 3×3×3 k-mesh, bands at 30 k-points): 5 to 10 s each on 16 vCPUs (Intel Xeon), summing to 25 s.", "Together these used 31 vCPU-minutes."]}}